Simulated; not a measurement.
{"formula": "Na7O2I3", "space_group": "I4/mmm", "property": "effective masses", "method": {"name": "r²SCAN without spin–orbit coupling or phonons, as the bare bands' conductivity masses, averaged over each edge's carriers at 300 K", "program": "The DFT code and BoltzTraP2 26.3.1", "known_error": "We have no test on bands as narrow as its holes', whose masses depend strongly on the functional, and whose real carriers often hop as small polarons, while in our tests the electrons' masses of 12 semiconductors were 8% off HSE06's."}, "notes": ["A carrier's mass is the harmonic mean over directions.", "The distance to the next band is the least at one k-point, among the states within 0.1 eV of the edge.", "Spin–orbit coupling on its heavy atoms can change the masses markedly.", "The remaining notes are on the crystal's structure and ground state.", "The gap in r²SCAN is typically 20 to 30% too narrow, by our tests."], "structure": {"cell": {"a": 4.653, "c": 25.28}, "sites": [["Na", "2a", 0, 0, 0], ["Na", "4e", 0, 0, 0.1817], ["Na", "8g", 0, 0.5, 0.0929], ["O", "4e", 0, 0, 0.0921], ["I", "2b", 0, 0, 0.5], ["I", "4e", 0, 0, 0.3115]], "relaxed_in": "r²SCAN", "starting_structure": "a calculated one, made by putting other elements into a structure from the Materials Project or the Crystallography Open Database and relaxing it with the learned potential PET-OMat"}, "values": {"electron_mass_mₑ": 0.3, "electron_density_of_states_mass_mₑ": 0.3, "effective_density_of_conduction_states_at_300_K_per_cm3": 4.1e+18, "conduction_bottom_at": "Γ", "distance_to_the_next_conduction_band_eV": 1.05, "hole_mass_mₑ": 6.6, "hole_masses_by_direction_mₑ": {"in the ab plane": 4.7, "along c": 34}, "hole_density_of_states_mass_mₑ": 7.9, "effective_density_of_valence_states_at_300_K_per_cm3": 5.5e+20, "valence_top_at": "Γ", "distance_to_the_next_valence_band_eV": 0.0}, "ground_state": {"method": "r²SCAN", "program": "dft", "energy_above_hull_meV_per_atom": 0, "magnetic_order": "none"}, "notes_on_the_results": {"notes": ["Two bands meet at the valence top, to within 5 meV."]}, "run_times": {"this_property": ["r²SCAN single point with band energies, 3 runs (12 atoms, 49 k-points): from 16 s (bands at 25 k-points) to 24 s (bands at 55 k-points) on 4 vCPUs (Intel Xeon), summing to 57 s.", "r²SCAN single point with band energies, 3 runs (12 atoms, 49 k-points): from 7 s (bands at 82 k-points) to 15 s (bands at 320 k-points) on 16 vCPUs (AMD EPYC), summing to 33 s.", "BoltzTraP2, band interpolation and Boltzmann transport (12 atoms, 7 bands, 168 irreducible k-points): 9 s on 4 vCPUs (AMD EPYC).", "Together these used 13 vCPU-minutes."]}}